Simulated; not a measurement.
{"formula": "MgScO(BO3)", "space_group": "Pmc2_1", "property": "electronic permittivity and Born charges", "method": {"name": "HSE06 perturbation theory, with the ions held, on the structure from r²SCAN", "program": "dft", "known_error": "In our tests of HSE06 on 19 crystals without moments, the electronic permittivity was typically 2% from the measured one, and at worst 35% too low."}, "notes": ["The indices and the reflectance, at normal incidence, hold well below the gap and above the vibrations, and the polarisability is by Clausius and Mossotti's relation. A single permittivity is a mean over directions, and the single index and the reflectance follow from the mean electronic permittivity. The principal indices are listed lowest first, and the birefringence is their spread.", "Tensors have x along a and y in the plane of a and b, and a Born tensor is that of the atom at its site's listed position, with a row for each direction of the field. An element's sites are numbered in the structure's order.", "The structure's stability wasn't tested in HSE06.", "The remaining notes are on the crystal's structure and ground state.", "The gap in r²SCAN is typically 20 to 30% too narrow, by our tests."], "caution": "The crystal's structure or ground state is in some doubt; see the notes after the results.", "values": {"electronic_permittivity": 3.15, "refractive_index": 1.77, "principal_refractive_indices": [1.75, 1.762, 1.811], "birefringence": 0.061, "reflectance_below_the_gap": 0.078, "electronic_polarisability_Å3_per_formula_unit": 7.14, "electronic_permittivity_tensor": [[3.06, 0, 0], [0, 3.28, 0], [0, 0, 3.1]], "born_charges_e": [{"site": "Mg1", "mean": 2.21, "tensor": [[2.1, 0, 0], [0, 2.17, -0.16], [0, -0.1, 2.37]]}, {"site": "Mg2", "mean": 2.09, "tensor": [[2.07, 0, 0], [0, 1.88, 0.08], [0, -0.12, 2.32]]}, {"site": "Sc1", "mean": 3.62, "tensor": [[4.17, 0, 0], [0, 3.79, -0.34], [0, -0.19, 2.9]]}, {"site": "Sc2", "mean": 3.64, "tensor": [[3.75, 0, 0], [0, 3.86, -0.48], [0, -0.12, 3.31]]}, {"site": "B1", "mean": 2.23, "tensor": [[0.67, 0, 0], [0, 2.77, 0.39], [0, 0, 3.26]]}, {"site": "B2", "mean": 2.1, "tensor": [[0.73, 0, 0], [0, 3.16, 0.25], [0, 0.09, 2.4]]}, {"site": "O1", "mean": -2.2, "tensor": [[-2.93, 0, 0], [0, -1.81, -0.17], [0, -0.11, -1.88]]}, {"site": "O2", "mean": -1.91, "tensor": [[-1.51, 0, 0], [0, -2.3, -0.55], [0, -0.56, -1.91]]}, {"site": "O3", "mean": -2.07, "tensor": [[-1.93, 0, 0], [0, -1.37, -0.52], [0, -0.37, -2.9]]}, {"site": "O4", "mean": -1.92, "tensor": [[-1.65, 0, 0], [0, -1.97, 0.4], [0, 0.62, -2.15]]}, {"site": "O5", "mean": -1.9, "tensor": [[-1.25, 0, 0], [0, -2.54, 0.15], [0, 0.2, -1.92]]}, {"site": "O6", "mean": -1.78, "tensor": [[-1.31, 0, 0], [0, -1.75, -0.16], [0, -0.11, -2.27]]}, {"site": "O7", "mean": -1.97, "tensor": [[-1.27, 0, 0], [0, -2.84, -0.25], [0, -0.16, -1.79]]}, {"site": "O8", "mean": -2.15, "tensor": [[-1.63, 0, 0], [0, -3.05, -0.19], [0, -0.07, -1.76]]}]}, "structure": {"cell": {"a": 3.217, "b": 9.445, "c": 9.432}, "sites": [["Mg", "2a", 0, 0.0596, 0], ["Mg", "2a", 0, 0.3163, 0.4782], ["Sc", "2b", 0.5, 0.1667, 0.7064], ["Sc", "2b", 0.5, 0.4451, 0.1983], ["B", "2a", 0, 0.3707, 0.9267], ["B", "2b", 0.5, 0.1249, 0.2724], ["O", "2a", 0, 0.1333, 0.5866], ["O", "2a", 0, 0.2412, 0.8639], ["O", "2a", 0, 0.381, 0.0728], ["O", "2a", 0, 0.497, 0.8495], ["O", "2b", 0.5, 0.0035, 0.3566], ["O", "2b", 0.5, 0.1082, 0.129], ["O", "2b", 0.5, 0.2583, 0.3348], ["O", "2b", 0.5, 0.3678, 0.611]], "relaxed_in": "r²SCAN", "starting_structure": "a calculated one from the Materials Project"}, "ground_state": {"method": "r²SCAN", "program": "dft", "energy_above_hull_meV_per_atom": 18, "magnetic_order": "none"}, "notes_on_the_results": {"notes": ["The remaining notes are on the crystal's structure and ground state.", "The crystal lies 18 meV per atom above another structure of this formula, one from OQMD in space group Pnma."]}, "run_times": {"this_property": ["HSE06 single point (28 atoms, 12 k-points): 15 s on 16 vCPUs (AMD EPYC).", "HSE06 DFPT permittivity and Born charges with their ground state (28 atoms, 12 k-points, further k-points of its own for the field's response): 2.0 min on 16 vCPUs (Intel Xeon).", "Together these used 35 vCPU-minutes."]}}